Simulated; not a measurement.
{"formula": "MgWO4", "space_group": "P2/c", "property": "the band gap in LAK, TASK, mTASK or HLE17, semilocal stand-ins for a hybrid", "method": {"name": "a meta-GGA made for gaps, starting from the crystal as relaxed in r²SCAN", "program": "VASP 6.6.1", "settings": {"functional": "HLE17"}, "run_in": "HLE17", "in_general": "Each meta-GGA is self-consistent on the ground state's structure and magnetic order, without spin–orbit coupling. In our tests against measured gaps, mean errors for s–p semiconductors and wide-gap insulators were: TASK +0.1 and −0.5 eV, mTASK +0.4 and +0.5, LAK −0.2 and −2.4, HLE17 −0.3 and −1.7, and r²SCAN −0.6 and −2.5. All were low for oxides with empty d shells, and TASK averaged −0.7 in oxides and fluorides. VASP gives the levels, and our own scripts find the band edges. Any check in GPAW calls Libxc through a wrapper of our own for LAK and HLE17, and makes some of its PAW files afresh.", "caveats": ["HLE17's authors scaled its exchange and correlation empirically, partly to match semiconductors' measured band gaps, and this crystal may have been among those used."]}, "values": {"band_gap_in_HLE17_in_eV": 3.38, "excess_of_the_least_direct_gap_over_the_band_gap_in_HLE17_in_eV": 0.06}, "structure": {"cell": {"a": 4.685, "b": 5.687, "c": 4.923, "beta": 90.5}, "sites": [["Mg", "2e", 0, 0.1712, 0.25], ["W", "2f", 0.5, 0.6827, 0.25], ["O", "4g", 0.243, 0.1229, 0.5995], ["O", "4g", 0.284, 0.3925, 0.0634]], "relaxed_in": "r²SCAN", "starting_structure": "a measured one from the Crystallography Open Database"}, "notes_on_the_results": {"notes": ["Band gap in HLE17, by VASP, on the structure that r²SCAN gave: 3.38 eV, indirect, from the zone-boundary point k = (0.5, 0, 0) to the zone-boundary point k = (0, 0.5, 0). The least direct gap is 3.44 eV, at the zone-boundary point k = (0, 0.5, 0). Here k is in the reciprocal axes of the conventional cell.", "Band gap in r²SCAN itself, by our DFT code in the ground state: 3.80 eV, indirect, from the zone-boundary point k = (0.5, 0, 0) to the zone-boundary point k = (0, 0.5, 0)."]}, "run_times": {"this_calculation": ["VASP, HLE17 ground state and band-edge search (12 atoms, 72 k-points): 2.9 min on 16 vCPUs (AMD EPYC)."]}}